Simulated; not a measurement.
{"fragment": "CH3", "formula": "CH3", "covered_by": "(Cp)*, 6 in the cell, or 3.7 a nm²", "abbreviations": {"Cp": "cyclopentadienyl, C5H5"}, "face": "NiAl(110)", "about": "Part of a network of reactions for the thermal atomic layer deposition of NiAl on itself. The slab was cut from the crystal at rev-vdW-DF2's lattice (a = 2.881 Å), and is 6.2 Å thick, with its lowest 50% of atoms held and Al and Ni outermost. In rev-vdW-DF2 it had the lowest surface energy of 8 endings of 5 low-index faces that aren't polar, each in its smallest cell, at chemical potentials midway between those of the film's equilibria with its two neighbouring solids. In rev-vdW-DF2's tests of this slab with Cl, CO and an adatom, a finer k-mesh than the energies' moved an energy of adsorption by up to 0.02 eV (1.2%), a wider cell (where the site was the same) by 0.01 eV (1.1%), and more held layers by 0.04 eV (2.9%), where the percentages are of those energies' mean size.", "method": "Plane-wave PAW DFT in our DFT code. rev-vdW-DF2 made the structures and vibrations, from starts that learned potentials proposed, and r²SCAN+rVV10, optB88-vdW and RPBE are single points on those structures. optB88-vdW is close kin to rev-vdW-DF2, so their agreement shows little. RPBE has no dispersion, so it binds large fragments too weakly, to the slab and to each other. A star marks what is adsorbed. Energies are electronic, with no zero-point energy unless they say so. PET-MAD ran with D3 dispersion. The slab is Al56Ni56, with its lowest 56 atoms held, in a cell of 1.64 nm² by 25 Å, with a dipole correction. Its k-mesh is 2×2 shifted for structures and 3×3 for energies, which are extrapolated from a Gaussian smearing of 0.2 eV. Each energy had a search for lower electronic states. rev-vdW-DF2's also tested for a magnet, and the other methods have spin only where it found one. In a bond or a structure the slab's atoms are marked (s) and the layer's (l), and z is from the slab's highest atom under the layer alone. Atoms count as bonded within 1.22 times the sum of their covalent radii plus 0.1 Å, and hollows of different stacking aren't told apart. Wavenumbers are with the slab held still, so by the reduced mass the stretch of a bond to one of its atoms is too low, by up to about half where that atom is much the lighter. The layer is held still too, so the stretch of a heavy atom's bond to one of its light atoms can be several times too low. The layer's copies are spectators, and whatever the equation names is added to them. Every structure has that same count, which stay whole on the slab but are arranged anew, and its energy is taken against the layer alone, as its own search arranged it, which needn't be the lowest way. What is added can squeeze the spectators into the rest of a small cell, which can cost more than on a wide face at this coverage. Only a metal atom that is added, bare or in a complex, may bond to spectators, and not if one of its ligands is their like. Any other bond to one counts as another species, and so as another step. Whether such a layer would form, or last at a process's temperature, isn't tested here.", "the_layer_alone_in_rev-vdW-DF2": {"copies_by_their_bonds": {"C to 1 Al (×2); C to 1 Ni": 3, "C to 1 Al; C to 1 Ni": 2, "C to 1 Al (×2); C to 1 Al and 1 Ni": 1}}, "known_errors": ["Against 9 binding energies of H, O and small molecules on Ru, Rh and Ir, derived from measurements, the mean absolute error was 0.33 eV (29% of the mean size) in rev-vdW-DF2, 0.49 (43%) in r²SCAN+rVV10, 0.33 (29%) in optB88-vdW and 0.29 (25%) in RPBE. In rev-vdW-DF2, all of them were too strong. RPBE's error is mostly that of NH₃ and two alkanes, which it binds too weakly or not at all. In rev-vdW-DF2, 7 differences between them of over 0.2 eV (0.61 on average) were 25% off, and 100% had the right sign. So rev-vdW-DF2 missed our pass mark (0.2 eV and 25%, with differences under 50% off and 85% right in sign). Trends between faces are barely tested. No measured case had a halogen, a precursor or a large ligand, or was on Mo or a compound.", "That check is of clean faces. Among spectators only two values were checked, water's binding among O on Ru and CO's barrier to burning among O on Rh (with 0.44 of a layer, against the measured 0.5), and the mean absolute error was 0.18 eV (20% of the mean size) in rev-vdW-DF2, 0.33 (37%) in r²SCAN+rVV10, 0.18 (21%) in optB88-vdW and 0.27 (30%) in RPBE. These are too few for a pass.", "A lower arrangement may exist. A fragment that is no step's reactant has seldom had such a start.", "Of 161 random states and tops on covered faces, a search twice as long from another seed found one lower by over 0.1 eV for 29 (18%), by 1.12 eV at most, and only a higher one for 25. It found one for 1 of the 2 that had none.", "In 14 random cases with no spin in the narrower cells, VASP's r²SCAN+rVV10 gave the saddles' heights over their two ends within 0.008 eV of this program's on average (1.0% of their mean size), and 0.04 eV at worst."], "search": "The learned potential PET-MAD relaxed 70 starts, and then 32 changes to the lowest. Some were set aside, as it bonded to a spectator (13 starts); a spectator rose out of contact with the slab (12 starts); a spectator broke up (2 starts). Another learned potential relaxed the lowest again. DFT relaxed 4 of the proposed structures.", "reaction": "CH3(g) → CH3*", "its_energy_eV": {"covered": {"rev-vdW-DF2": -1.72, "r²SCAN+rVV10": -1.57, "optB88-vdW": -1.74, "RPBE": -1.01, "range": "0.73 eV, 48% of their mean size (0.17 eV without RPBE)", "signs": "agree"}, "clean": {"rev-vdW-DF2": -1.69, "r²SCAN+rVV10": -1.69, "optB88-vdW": -1.59, "RPBE": -1.12}}, "rise_from_the_clean_face_eV": {"rev-vdW-DF2": -0.04, "r²SCAN+rVV10": 0.12, "optB88-vdW": -0.15, "RPBE": 0.11, "range": "0.27 eV, 257% of their mean size (0.27 eV without RPBE)", "signs": "differ"}, "in_rev-vdW-DF2": {"bonded": "C to 1 Al", "bonded_on_the_clean_face": "C to 1 Al and 2 Ni", "bonds_to_the_slab_Å": {"C1–Al(s)": [2.06]}, "own_bonds_Å": {"C1–H2": 1.1, "C1–H3": 1.1, "C1–H4": 1.1}, "bader_charge_e": -0.69, "bader_charges_e": {"C1": -0.63, "H2": -0.01, "H3": -0.02, "H4": -0.02}, "work_function_eV": {"the_layer_alone": 3.99, "with_it": 4.0}, "to_the_nearest_spectators_Å": ["H3–H(l) 2.04", "H2–H(l) 2.13", "H3–H(l) 2.19"], "structure_Å": "C1 0.00 0.00 2.23; H2 0.68 -0.71 2.73; H3 0.07 0.97 2.75; H4 -1.03 -0.37 2.39; Al(s) 0.30 0.16 0.20; H(l) 1.92 1.74 2.34; H(l) 2.48 -0.51 1.60; H(l) 0.64 3.08 2.87"}, "notes": ["Some of the clean face's values are from a cell of another width."], "run_times": ["a search for a fragment's layers with the learned potential PET-MAD (212 atoms): 7,617 s on 16 vCPUs (AMD EPYC).", "anneals by molecular dynamics, and relaxations with a learned potential, and not DFT (172 atoms): 111 s on one shared H100.", "relaxations with a learned potential, and not DFT, 2 runs (172 to 176 atoms): 2 to 3 s each on one shared H100.", "rev-vdW-DF2 relaxation of a slab in our DFT code, 8 runs (172 to 176 atoms): 369 to 2,374 s each on 16 vCPUs (AMD EPYC, Intel Xeon).", "rev-vdW-DF2 single point on a slab in our DFT code, with a search for lower electronic states, 3 runs (172 to 176 atoms): 143 to 543 s each on 16 vCPUs (AMD EPYC, Intel Xeon).", "a search for a fragment's poses with the learned potential PET-MAD (116 atoms): 153 s on 16 vCPUs (AMD EPYC).", "a search for a fragment's poses among spectators with the learned potential PET-MAD (176 atoms): 903 s on 16 vCPUs (Intel Xeon).", "r²SCAN+rVV10 single point on a slab in our DFT code, with a search for lower electronic states, 2 runs (172 to 176 atoms): 277 to 549 s each on 16 vCPUs (AMD EPYC, Intel Xeon).", "optB88-vdW single point on a slab in our DFT code, with a search for lower electronic states, 2 runs (172 to 176 atoms): 95 to 289 s each on 16 vCPUs (AMD EPYC, Intel Xeon).", "RPBE single point on a slab in our DFT code, with a search for lower electronic states, 2 runs (172 to 176 atoms): 63 to 167 s each on 16 vCPUs (AMD EPYC, Intel Xeon).", "rev-vdW-DF2 force constants of an adsorbate by finite differences in our DFT code (176 atoms): 3,153 s on 16 vCPUs (Intel Xeon)."]}